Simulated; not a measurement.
{"material": "amorphous SiO₂/largely crystalline HfO₂ with an oxide layer of Sc", "family": "dipole layers between amorphous silica and largely crystalline hafnia", "design": {"dopant": "Sc", "codopant": null, "share": 50}, "added_cations_1e14_per_cm2": {"Sc": 7.26}, "method": "Learned potentials made this structure. NEP89 quenched the two films, and PET-MAD relaxed them, and then, with every mass set to 25 u, melted the middle of the stack at 5000 K, held it at 3200 K for 4.5 ps, cooled it to 1400 K in 9 ps and then to 100 K, and relaxed it. r²SCAN at 500 eV (PAW, Γ point, dipole correction) then relaxed it for up to 12 steps, towards 0.12 eV/Å. Atoms tagged 0 stayed where the potentials put them, and those tagged 2 moved as one body. The undoped stacks' and crystalline oxides' values were calculated beforehand in the DFT code, with the same PAW files. A threshold shift is the vacuum step of a blank, which is the same stack with a layer of HfO₂, less this stack's.", "check_against_measurements": "This method missed its check: for six elements, differences between mean shifts were 0.32 V off, where 0.25 was allowed and predicting no change gives 0.44. That supports a large change's direction, and not its size. The other quantities are unchecked. Measured with Sc alone, in other stacks: −0.05 V for a whole film of its oxide, with fixed charge taken out (Adachi et al., ECS Transactions 11(4), 157, 2007).", "limits": "There is no silicon channel, gate metal or fixed charge, and the layer was put at the interface by hand. The potentials have no explicit long-range electrostatics. PET-MAD's energies favour large dipoles more than r²SCAN's do, so it probably exaggerates differences between layers. The slab's free faces can set its gap. The melt's height is fixed by an assumed volume for each oxide, which the added thickness mostly repeats.", "note": "This is one small glass. Its step scatters from glass to glass by 0.6 to 1.2 V, depending on the layer, so only the mean of many is a prediction. A state's shares are as the DFT code divides it among the atoms, and another division would give other shares.", "zero_of_the_shifts": "The blank only adds HfO₂ to HfO₂, which should shift nothing, yet its vacuum step lies 0.26 ± 0.05 V from that of the stack with no layer, for an unknown cause. So the zero of these shifts is unsure by about that much, and those from the blank were mostly more negative than the measured ones. This layer's mean shift is negative from the blank and positive from the stack with no layer, so the calculation doesn't show which way it moves a threshold.", "threshold_shift_of_all_cells_V": {"mean": -0.062, "standard_error": 0.065, "cells": 127, "mean_from_the_stack_with_no_layer": 0.209}, "r2SCAN": {"vacuum_step_hafnia_less_silica_eV": -1.271, "slab_gap_eV": 4.122, "highest_filled_state_shares": {"O": 0.95, "Si": 0.02, "Hf": 0.02, "Sc": 0.01}, "lowest_empty_state_shares": {"O": 0.39, "Si": 0.0, "Hf": 0.56, "Sc": 0.05}, "threshold_shift_V": -0.254, "largest_force_left_eV_per_angstrom": 0.105, "dopants": {"Sc": {"effective_coordination_number": 4.96, "oxygen_bond_angstrom": 2.088, "share_of_its_oxygens_on_Si": 0.38, "share_of_its_oxygens_on_Hf": 0.62}}, "Si_O_Si_bridges": 42, "oxygens_on_one_Si": 12, "O_O_bonds": 0}, "structure_from_the_learned_potentials": {"cell_angstrom": [10.5, 10.5, 29.0], "elements": "O Si Si O O O Si O O O O Si O Si Si O Si Si O O O Si Si O O O O O O O O O Si O O O Si Si O O O Si O O O O Si O Si O Si O O O O Si O O Si Si O O Si Si O O Si O Si O O O Hf O O Hf O O Hf O O O Hf Hf Hf O O Hf O O Hf O O Hf O O O Hf O O O O O O Hf Hf O O O O O O O O O O O Hf Hf O O O O O O Hf Hf O O Hf O O Hf Hf Hf O O O O Hf O Hf Hf Hf O Sc O O Sc Sc Sc Sc Sc O O O O Sc O O O O O Sc", "tags": "11011110011110101111101110110111100101000000001100000110011111001001000012212211222112212211122211111112211121121222122111212212221122222111122111111111111111111111", "positions_angstrom": [[2.613, 0.717, 11.21], [1.86, 8.18, 9.586], [0.545, 3.571, 8.991], [0.654, 2.02, 12.492], [10.148, 4.313, 10.151], [10.088, 0.833, 14.787], [6.27, 1.769, 12.254], [4.433, 6.752, 5.404], [5.133, 9.379, 5.9], [8.349, 9.394, 10.623], [4.856, 5.474, 9.649], [8.714, 4.975, 10.522], [9.624, 9.272, 12.814], [8.955, 9.348, 7.041], [8.128, 9.593, 12.236], [5.259, 4.156, 5.46], [0.64, 8.649, 12.574], [1.172, 6.58, 14.774], [1.661, 9.636, 13.29], [5.805, 2.08, 10.689], [8.463, 5.03, 12.102], [8.358, 6.497, 8.295], [3.718, 10.006, 10.964], [6.768, 3.175, 13.021], [5.078, 1.297, 13.262], [4.256, 7.725, 7.842], [8.813, 6.466, 9.844], [0.586, 7.191, 13.353], [6.817, 6.023, 8.218], [4.028, 9.144, 12.288], [1.801, 8.731, 18.332], [8.964, 6.267, 17.805], [6.018, 0.829, 9.554], [9.848, 2.943, 8.017], [9.446, 10.3, 8.255], [7.253, 8.472, 13.051], [4.066, 5.213, 5.838], [1.139, 1.46, 11.046], [5.896, 3.523, 7.871], [5.955, 1.586, 5.945], [10.474, 4.151, 5.728], [6.244, 3.152, 6.325], [1.408, 8.662, 8.078], [2.59, 8.597, 5.837], [10.284, 9.016, 6.116], [8.441, 7.936, 7.615], [7.179, 4.793, 13.111], [1.45, 2.551, 9.852], [6.064, 0.06, 6.559], [7.864, 3.404, 6.138], [1.165, 8.214, 6.545], [2.559, 4.74, 5.391], [1.379, 4.453, 7.894], [7.621, 0.996, 9.413], [10.296, 0.679, 10.499], [1.242, 4.994, 6.342], [0.971, 6.608, 6.374], [2.498, 6.665, 9.449], [0.64, 1.862, 14.132], [8.963, 0.124, 9.738], [5.252, 10.255, 10.485], [7.358, 4.254, 9.922], [9.262, 3.897, 6.803], [3.867, 6.323, 8.631], [3.101, 9.162, 9.776], [5.434, 0.229, 8.059], [4.122, 8.143, 6.244], [0.918, 8.325, 10.932], [6.134, 4.733, 8.932], [9.126, 5.378, 7.444], [7.634, 10.082, 6.402], [3.843, 5.244, 7.438], [7.448, 7.673, 18.182], [5.556, 7.656, 21.792], [5.555, 10.38, 21.599], [3.752, 2.282, 17.938], [9.055, 7.656, 21.791], [7.307, 5.17, 23.554], [0.358, 7.463, 17.408], [7.093, 7.656, 16.101], [9.058, 10.379, 21.6], [0.305, 2.729, 23.604], [9.056, 3.877, 23.181], [9.17, 5.014, 19.42], [7.533, 2.294, 18.047], [3.805, 5.17, 23.554], [9.054, 2.405, 21.791], [3.632, 7.652, 18.46], [3.805, 7.978, 23.606], [7.305, 2.728, 23.609], [8.845, 10.441, 16.04], [1.618, 7.734, 15.809], [0.306, 6.207, 19.864], [9.057, 9.126, 23.182], [0.306, 7.978, 23.605], [0.306, 10.421, 23.556], [0.289, 0.719, 19.907], [2.011, 4.903, 19.396], [2.217, 5.375, 14.613], [5.537, 6.576, 18.16], [7.422, 6.268, 19.938], [4.597, 8.498, 14.651], [2.088, 6.253, 17.933], [0.304, 5.171, 23.554], [2.056, 3.876, 23.18], [8.858, 10.163, 19.468], [3.723, 6.266, 19.986], [9.573, 8.602, 15.956], [7.305, 10.419, 23.556], [3.865, 1.06, 19.87], [0.391, 3.674, 19.772], [9.057, 5.13, 21.596], [7.129, 3.875, 19.166], [2.056, 10.379, 21.599], [5.556, 5.13, 21.598], [5.556, 2.405, 21.793], [7.34, 1.089, 19.89], [5.556, 3.877, 23.181], [7.305, 6.541, 22.08], [1.923, 3.563, 17.591], [7.116, 0.203, 15.166], [9.594, 8.55, 18.673], [2.056, 2.404, 21.791], [7.506, 9.808, 17.654], [3.806, 2.729, 23.607], [3.805, 1.29, 22.082], [5.584, 5.141, 19.522], [7.306, 7.978, 23.608], [2.055, 5.13, 21.598], [2.056, 9.126, 23.182], [0.22, 3.281, 14.915], [4.981, 9.067, 17.795], [0.305, 6.54, 22.08], [5.556, 9.126, 23.182], [0.304, 1.29, 22.081], [2.055, 7.656, 21.789], [3.806, 10.42, 23.557], [10.266, 6.046, 15.579], [9.269, 1.036, 17.813], [2.19, 10.286, 19.523], [4.228, 3.101, 16.145], [7.305, 1.29, 22.082], [3.805, 6.541, 22.08], [5.599, 10.241, 19.395], [2.111, 1.078, 17.981], [5.775, 9.372, 15.977], [4.444, 0.41, 15.699], [3.832, 9.015, 19.925], [9.141, 4.165, 15.807], [3.441, 10.304, 14.026], [8.496, 7.262, 14.835], [2.344, 3.648, 15.515], [5.339, 7.735, 13.06], [7.128, 8.93, 19.864], [7.903, 5.181, 14.548], [2.201, 1.735, 14.586], [3.983, 3.852, 19.192], [0.425, 2.282, 18.359], [7.494, 0.63, 12.322], [5.972, 5.827, 12.905], [5.649, 1.465, 17.959], [9.322, 3.611, 17.801], [7.468, 2.762, 16.118], [5.691, 1.852, 15.211]]}, "structure_after_r2SCAN": {"cell_angstrom": [10.5, 10.5, 29.0], "elements": "O Si Si O O O Si O O O O Si O Si Si O Si Si O O O Si Si O O O O O O O O O Si O O O Si Si O O O Si O O O O Si O Si O Si O O O O Si O O Si Si O O Si Si O O Si O Si O O O Hf O O Hf O O Hf O O O Hf Hf Hf O O Hf O O Hf O O Hf O O O Hf O O O O O O Hf Hf O O O O O O O O O O O Hf Hf O O O O O O Hf Hf O O Hf O O Hf Hf Hf O O O O Hf O Hf Hf Hf O Sc O O Sc Sc Sc Sc Sc O O O O Sc O O O O O Sc", "tags": "11011110011110101111101110110111100101000000001100000110011111001001000012212211222112212211122211111112211121121222122111212212221122222111122111111111111111111111", "positions_angstrom": [[2.665, 0.7, 11.143], [1.868, 8.181, 9.564], [0.545, 3.571, 8.991], [0.749, 2.048, 12.412], [10.156, 4.29, 10.159], [10.235, 0.75, 14.63], [6.288, 1.694, 12.157], [4.433, 6.752, 5.404], [5.133, 9.379, 5.9], [8.425, 9.341, 10.557], [4.859, 5.481, 9.65], [8.721, 4.959, 10.498], [9.526, 9.072, 12.842], [8.955, 9.348, 7.041], [8.076, 9.514, 12.139], [5.259, 4.156, 5.46], [0.622, 8.62, 12.496], [1.377, 6.429, 14.483], [1.608, 9.627, 13.215], [5.777, 2.05, 10.622], [8.472, 5.024, 12.076], [8.358, 6.497, 8.295], [3.748, 9.969, 10.928], [6.806, 3.073, 12.965], [5.129, 1.164, 13.16], [4.256, 7.725, 7.842], [8.823, 6.454, 9.839], [0.648, 7.11, 13.16], [6.817, 6.023, 8.218], [3.982, 9.072, 12.237], [1.995, 8.3, 18.077], [9.083, 5.799, 17.347], [6.028, 0.786, 9.532], [9.848, 2.943, 8.017], [9.446, 10.3, 8.255], [7.108, 8.412, 12.809], [4.066, 5.213, 5.838], [1.197, 1.448, 10.982], [5.896, 3.523, 7.871], [5.955, 1.586, 5.945], [10.474, 4.151, 5.728], [6.244, 3.152, 6.325], [1.408, 8.662, 8.078], [2.59, 8.597, 5.837], [10.284, 9.016, 6.116], [8.441, 7.936, 7.615], [7.199, 4.7, 13.078], [1.484, 2.538, 9.792], [6.064, 0.06, 6.559], [7.864, 3.404, 6.138], [1.165, 8.214, 6.545], [2.559, 4.74, 5.391], [1.379, 4.453, 7.894], [7.629, 0.97, 9.411], [10.319, 0.685, 10.489], [1.242, 4.994, 6.342], [0.971, 6.608, 6.374], [2.498, 6.661, 9.452], [0.773, 1.814, 14.033], [8.991, 0.125, 9.733], [5.298, 10.192, 10.477], [7.359, 4.242, 9.914], [9.262, 3.897, 6.803], [3.867, 6.323, 8.631], [3.13, 9.138, 9.737], [5.434, 0.229, 8.059], [4.122, 8.143, 6.244], [0.879, 8.368, 10.857], [6.134, 4.733, 8.932], [9.126, 5.378, 7.444], [7.634, 10.082, 6.402], [3.843, 5.244, 7.438], [7.617, 7.331, 17.817], [5.797, 7.288, 21.411], [5.795, 10.011, 21.218], [3.953, 1.824, 17.435], [9.296, 7.288, 21.41], [7.548, 4.802, 23.172], [0.58, 7.093, 17.138], [7.309, 7.541, 15.725], [9.299, 10.011, 21.218], [0.546, 2.361, 23.222], [9.296, 3.509, 22.799], [9.395, 4.659, 19.078], [7.774, 1.972, 17.761], [4.045, 4.802, 23.173], [9.294, 2.037, 21.41], [3.874, 7.274, 18.083], [4.045, 7.61, 23.225], [7.546, 2.36, 23.228], [9.046, 10.15, 15.737], [1.866, 7.522, 15.559], [0.54, 5.866, 19.374], [9.298, 8.758, 22.801], [0.547, 7.61, 23.224], [0.547, 10.052, 23.175], [0.522, 0.339, 19.543], [2.298, 4.489, 18.994], [2.431, 5.263, 14.194], [5.767, 6.18, 17.768], [7.658, 5.924, 19.558], [4.636, 8.434, 14.539], [2.371, 5.83, 17.5], [0.545, 4.802, 23.173], [2.297, 3.508, 22.799], [9.082, 9.787, 19.112], [3.961, 5.89, 19.599], [9.829, 8.331, 15.694], [7.546, 10.051, 23.175], [4.08, 0.69, 19.472], [0.666, 3.31, 19.454], [9.298, 4.762, 21.215], [7.391, 3.5, 18.94], [2.297, 10.011, 21.218], [5.797, 4.762, 21.217], [5.797, 2.037, 21.412], [7.59, 0.714, 19.554], [5.797, 3.508, 22.8], [7.546, 6.173, 21.699], [2.157, 3.165, 17.279], [7.299, 0.09, 14.939], [9.714, 8.106, 18.336], [2.297, 2.036, 21.41], [7.708, 9.539, 17.356], [4.046, 2.361, 23.226], [4.046, 0.922, 21.701], [5.8, 4.736, 19.138], [7.547, 7.61, 23.227], [2.295, 4.762, 21.216], [2.296, 8.758, 22.8], [0.413, 3.21, 14.83], [5.261, 8.687, 17.473], [0.545, 6.172, 21.698], [5.797, 8.758, 22.801], [0.545, 0.922, 21.7], [2.296, 7.288, 21.408], [4.046, 10.052, 23.176], [10.52, 5.846, 15.297], [9.504, 0.684, 17.484], [2.424, 9.909, 19.159], [4.444, 2.995, 15.83], [7.545, 0.922, 21.701], [4.046, 6.173, 21.699], [5.837, 9.899, 19.049], [2.298, 0.644, 17.581], [5.983, 9.238, 15.713], [4.551, 0.361, 15.662], [4.072, 8.639, 19.55], [9.272, 4.101, 15.72], [3.463, 10.23, 13.988], [8.763, 7.088, 14.506], [2.575, 3.596, 15.264], [5.278, 7.591, 12.948], [7.339, 8.56, 19.51], [7.984, 5.072, 14.468], [2.344, 1.626, 14.447], [4.249, 3.456, 18.762], [0.658, 1.911, 18.023], [7.534, 0.583, 12.199], [5.962, 5.686, 12.865], [5.908, 1.181, 17.646], [9.558, 3.232, 17.559], [7.598, 2.687, 15.919], [5.917, 1.778, 15.019]]}, "run_times": ["melt and quench of 2 cells with the learned potential PET-MAD, 64 runs (164 atoms): 3,988 to 5,623 s each on 4 vCPUs (AMD EPYC).", "r²SCAN relaxation, 127 runs (164 atoms): 100 to 1,087 s each on 16 vCPUs (AMD EPYC, Intel Xeon).", "HSE06 single point, 4 runs (164 atoms): 388 to 533 s each on 16 vCPUs (AMD EPYC)."]}